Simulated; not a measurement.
{"formula": "Sc2VO4(AsO4)", "space_group": "I-4m2", "property": "surface energy and band edges", "of": {"face": "(1 1 0)", "terminations": ["2 O, with ScAs at 0.90 Å beneath it as cut", "2 O, with ScV at 0.91 Å beneath it as cut"]}, "method": {"name": "r²SCAN on a slab, with HSE06 for the band edges that are marked so", "program": "dft", "known_error": "In our tests on ten faces, ionisation energies were on average 0.4 eV off in HSE06 and 0.8 in r²SCAN, and up to 1.1 and 1.7 too low (MgO), and seven faces' affinities 0.3 and 0.4 eV off on average, and up to 0.9 and 1.2; the surface energy is untested."}, "notes": ["The band edges are the crystal's own, and leave out the face's states in the gap, which either side may hold.", "The cut breaks 13.7 Sc–O (2.13 to 2.15 Å) bonds per nm², for the two new faces together.", "The slab's two sides differ, so its energy and stress are their means, and any pair of numbers is in the order of the terminations.", "The slab is bare and stoichiometric. A learned potential (PET-OMat) chose its cut and starting positions, from which r²SCAN relaxed it, with its middle held. A reconstruction may have been missed.", "The remaining notes are on the crystal's structure and ground state.", "In our tests on thirteen oxides of pentavalent V, the gap in r²SCAN was from 13% narrower than the measured one to 30% wider, and more often wider."], "structure": {"cell": {"a": 6.753, "c": 6.119}, "sites": [["Sc", "2a", 0, 0, 0], ["Sc", "2c", 0, 0.5, 0.25], ["V", "2b", 0, 0, 0.5], ["As", "2d", 0, 0.5, 0.75], ["O", "8i", 0.1915, 0, 0.6806], ["O", "8i", 0.3123, 0, 0.0687]], "relaxed_in": "r²SCAN", "starting_structure": "a calculated one, made by putting other elements into a structure from the Materials Project or the Crystallography Open Database and relaxing it with the learned potential PET-OMat", "slab": {"atoms": 60, "thickness_A": 23.9, "surface_cell": {"a": 5.67, "b": 5.67, "gamma": 114.7}}}, "values": {"mean_surface_energy_J_per_m2": 0.92, "ionisation_energy_eV": [8.46, 8.36], "electron_affinity_eV": [4.91, 4.81], "ionisation_energy_hse06_eV": [9.28, 9.14], "electron_affinity_hse06_eV": [4.5, 4.37], "filled_surface_states_above_valence_top_eV": 0.24, "mean_tensile_surface_stress_averaged_over_directions_N_per_m": 2.4, "outer_atoms_move_out_from_slab_middle_A": [{"O": 0.05}, {"O": 0.04}]}, "ground_state": {"method": "r²SCAN", "program": "dft", "energy_above_hull_meV_per_atom": 1, "magnetic_order": "none"}, "run_times": {"this_property": ["The learned potential PET-OMat, first guess at the structure, which DFT may not use (12 atoms): 10 s on 4 vCPUs (AMD EPYC).", "The learned potential PET-OMat, screening and relaxations of candidate slabs, 3 runs (at most 128 atoms): from 2.7 min (1 face) to 14 min (13 faces) on 16 vCPUs (AMD EPYC), summing to 21 min.", "r²SCAN relaxation in a fixed cell, 6 runs (9 k-points, cell with vacuum): from 10 s (36 atoms, 5 steps) to 35 s (60 atoms, 6 steps) on 16 vCPUs (AMD EPYC), summing to 2.3 min.", "r²SCAN single point, 7 runs: from 12 s (12 atoms, 96 k-points) to 40 s (36 atoms, 9 k-points, cell with vacuum) on 4 vCPUs, summing to 3.1 min.", "r²SCAN single point, 7 runs (cell with vacuum): from 9 s (36 atoms, 16 k-points) to 28 s (60 atoms, 16 k-points) on 16 vCPUs, summing to 2.4 min.", "r²SCAN single point with band energies, 3 runs (cell with vacuum): from 50 s (60 atoms, 16 k-points, bands at 24 k-points) to 66 s (60 atoms, 16 k-points, bands at 38 k-points) on 16 vCPUs, summing to 3.0 min.", "r²SCAN single point with band energies, 2 runs (12 atoms, bands at 1 k-point): 7 s (32 k-points) and 7 s (45 k-points) on 4 vCPUs (AMD EPYC).", "HSE06 single point (12 atoms, 32 k-points): 7 s on 16 vCPUs (AMD EPYC).", "HSE06 single point, 3 runs (cell with vacuum): from 29 s (36 atoms, 9 k-points) to 37 s (48 atoms, 4 k-points) on 16 vCPUs (AMD EPYC), summing to 98 s.", "Together these used 8.2 vCPU-hours.", "These runs were for 3 cuts of its faces together."]}}